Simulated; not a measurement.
{"formula": "C14H16MnN2O6", "space_group": "P2_1/c", "property": "magnetic ordering temperature, exchange couplings and magnons", "method": {"name": "r²SCAN+rVV10 fit to collinear orders' energies, with a classical Monte Carlo", "program": "The DFT code and UppASD 6.0.2", "known_error": "On insulators in our tests, it came within a quarter of the measured ordering temperature for 8 of 17, and was mostly too high."}, "notes": ["These values belong to the calculated collinear order, which may well not be the real one, and another order would have others.", "The couplings are from the energies of collinear orders, with the relaxed crystal held. 13 runs were made, in cells of up to 156 atoms. The k-meshes have 8 to 18 points.", "The model leaves out anisotropy, which can hold a collinear order against a small gain.", "The Curie–Weiss temperature is much rougher than an ordering temperature, and can have the wrong sign where couplings compete.", "A coupling's neighbours are the number of such pairs that an atom of its first site has, on average.", "With the same couplings, quantum spins S would have mean-field and Curie–Weiss temperatures (S + 1)/S times as large as these classical ones.", "For Cr, Mn, Fe and Ni, r²SCAN's couplings are about 1.2 to 2.2 times too strong (judging by Alaei et al., arXiv:2504.15764). Classical spins order too low, which partly hides that in the temperature.", "The remaining notes are on the crystal's structure and ground state.", "Without a U, the gap in r²SCAN+rVV10 of a compound with moments on an open d shell can be several times too narrow.", "r²SCAN+rVV10 can choose the wrong magnetic order, or give one to a crystal that really has none."], "caution": "Some of these results are doubtful; see the notes after them.", "values": {"curie_temperature_K": null, "mean_field_temperature_K": null, "curie_weiss_temperature_K": -0.32, "model_keeps_the_order": false, "magnon_bandwidth_meV": null, "mean_spins_with_what_they_induce_μB": {"Mn": 5.0}, "chief_couplings": [{"pair": "Mn–Mn", "distance_Å": 6.99, "neighbours": 4, "J_meV": -0.01}, {"pair": "Mn–Mn", "distance_Å": 8.49, "neighbours": 2, "J_meV": 0.0}, {"pair": "Mn–Mn", "distance_Å": 8.69, "neighbours": 4, "J_meV": 0.0}, {"pair": "Mn–Mn", "distance_Å": 9.19, "neighbours": 2, "J_meV": -0.01}]}, "structure": {"cell": {"a": 9.193, "b": 8.49, "c": 11.114, "beta": 124.5}, "sites": [["N", "4e", 0.2694, 0.0688, 0.0575], ["H", "4e", 0.0209, 0.1588, 0.2055], ["H", "4e", 0.0903, -0.0085, 0.2908], ["H", "4e", 0.1751, 0.0469, 0.6357], ["H", "4e", 0.1668, 0.1742, 0.8582], ["H", "4e", 0.2714, 0.7039, 0.3365], ["H", "4e", 0.3025, 0.0409, 0.563], ["H", "4e", 0.394, 0.5319, 0.7613], ["H", "4e", 0.4567, 0.2295, 0.4194], ["Mn", "2a", 0, 0, 0], ["C", "4e", 0.1428, 0.664, 0.0215], ["C", "4e", 0.2599, 0.5289, 0.1201], ["C", "4e", 0.287, 0.151, 0.964], ["C", "4e", 0.4, 0.666, 0.3657], ["C", "4e", 0.4161, 0.5791, 0.267], ["C", "4e", 0.4149, 0.0349, 0.1891], ["C", "4e", 0.4496, 0.2034, -0.0011], ["O", "4e", 0.0909, 0.0642, 0.2217], ["O", "4e", 0.093, 0.6622, 0.8897], ["O", "4e", 0.0995, 0.733, 0.5769]], "relaxed_in": "r²SCAN+rVV10", "starting_structure": "a measured one from the Crystallography Open Database"}, "ground_state": {"method": "r²SCAN+rVV10", "program": "dft", "energy_above_hull_meV_per_atom": 150, "magnetic_order": "ferromagnetic", "kind_of_order_is_decided_in_this_method": false}, "notes_on_the_results": {"notes": ["They are fitted to E = −Σ J e·e over pairs of unit vectors, so a positive J favours parallel spins. There are 4 couplings, out to 9.2 Å, which take in those of longer bonds. The fit misses the energies by 0.00 meV per spin, where those energies span 0.06 meV per spin. One of the orders lies 0.06 meV per spin below the calculated order.", "All of one atom's couplings add up to: Mn −0.08 meV.", "Cooled in UppASD, the model ends in a spiral with a period of about 12 Å, 0.06 meV per spin below this order. In that state the Mn–Mn pairs at 6.99 Å that are parallel in this order have a mean cosine of −0.89, and the Mn–Mn pairs at 9.19 Å that are parallel in this order have a mean cosine of −0.60.", "In a classical Monte Carlo (UppASD) the cooled state orders at 0.08 K, against 0.16 K in mean field. Since that state isn't the collinear order that was calculated, neither of its temperatures is given as a value.", "The remaining notes are on the crystal's structure and ground state.", "The magnetic order is undecided, since the lowest states are too close to rank with confidence."]}, "run_times": {"this_property": ["r²SCAN+rVV10 single point, 13 runs (spin-polarised): from 17 s (78 atoms, 18 k-points) to 36 s (156 atoms, 9 k-points) on 16 vCPUs (AMD EPYC), summing to 5.8 min.", "UppASD, classical Heisenberg Monte Carlo temperature scan with the model's ground state (2 spins and 12 couplings per cell, supercells of some thousands of spins): 34 s on 16 vCPUs (AMD EPYC).", "Together these used 1.7 vCPU-hours."]}}